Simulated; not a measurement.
{"formula": "Ca6Si3O11(OH)2", "space_group": "P-1", "property": "electric field gradients and quadrupole couplings", "method": {"name": "r²SCAN", "program": "dft", "known_error": "In our tests on 74 crystals, 83 quadrupole couplings of various elements lay typically 10% from the measured ones, and within 25% four times in five, though small ones can be far off."}, "notes": ["The gradients are for atoms at rest. Vzz is the tensor's principal value of largest size. A coupling is the size of eQVzz/h, for the isotope's tabulated quadrupole moment Q (Stone, IAEA, INDC(NDS)-0833, 2021). A site's number counts its element's sites in the structure's order.", "Our tests had no ²H. Where water or a CH₃, NH₃ or NH₄ group turns, a measured coupling is an average, and can be far smaller.", "The remaining notes are on the crystal's structure and ground state.", "The gap in r²SCAN is typically 20 to 30% too narrow, by our tests."], "caution": "Some of these results are doubtful; see the notes after them.", "structure": {"cell": {"a": 6.815, "b": 6.923, "c": 12.852, "alpha": 90.95, "beta": 97.67, "gamma": 98.15}, "sites": [["Ca", "2i", 0.0636, 0.035, 0.3233], ["Ca", "2i", 0.0948, 0.4765, 0.7041], ["Ca", "2i", 0.1833, 0.8118, 0.1248], ["Ca", "2i", 0.3095, 0.7956, 0.5124], ["Ca", "2i", 0.3914, 0.4724, 0.2901], ["Ca", "2i", 0.4214, 0.8036, 0.899], ["H", "2i", 0.303, 0.9694, 0.7278], ["H", "2i", 0.434, 0.8859, 0.3238], ["Si", "2i", 0.1129, 0.2888, 0.0979], ["Si", "2i", 0.2155, 0.3006, 0.509], ["Si", "2i", 0.3105, 0.2824, 0.8841], ["O", "2i", 0.0222, 0.2171, 0.5659], ["O", "2i", 0.1101, 0.8102, 0.9473], ["O", "2i", 0.1173, 0.1824, 0.8038], ["O", "2i", 0.1156, 0.4907, 0.1641], ["O", "2i", 0.1416, 0.3718, 0.3911], ["O", "2i", 0.2437, 0.1547, 0.1776], ["O", "2i", 0.2471, 0.3329, 1], ["O", "2i", 0.2644, 0.8366, 0.7004], ["O", "2i", 0.3107, 0.7959, 0.3153], ["O", "2i", 0.3356, 0.4853, 0.5829], ["O", "2i", 0.3458, 0.1285, 0.4866], ["O", "2i", 0.3864, 0.4874, 0.8315], ["O", "2i", 0.4863, 0.147, 0.9092]], "relaxed_in": "r²SCAN", "starting_structure": "a measured one from the Crystallography Open Database"}, "values": {"sites": {"Ca1": {"Vzz_1e21_V_per_m2": -2.51, "asymmetry": 0.5, "isotope": "43Ca", "quadrupole_coupling_size_MHz": 2.48, "highest_NQR_line_MHz": 0.518}, "Ca2": {"Vzz_1e21_V_per_m2": 3.37, "asymmetry": 0.69, "isotope": "43Ca", "quadrupole_coupling_size_MHz": 3.32, "highest_NQR_line_MHz": 0.676}, "Ca3": {"Vzz_1e21_V_per_m2": -2.01, "asymmetry": 0.55, "isotope": "43Ca", "quadrupole_coupling_size_MHz": 1.98, "highest_NQR_line_MHz": 0.412}, "Ca4": {"Vzz_1e21_V_per_m2": 3.28, "asymmetry": 0.32, "isotope": "43Ca", "quadrupole_coupling_size_MHz": 3.24, "highest_NQR_line_MHz": 0.686}, "Ca5": {"Vzz_1e21_V_per_m2": 4.86, "asymmetry": 0.41, "isotope": "43Ca", "quadrupole_coupling_size_MHz": 4.8, "highest_NQR_line_MHz": 1.01}, "Ca6": {"Vzz_1e21_V_per_m2": 3.45, "asymmetry": 0.95, "isotope": "43Ca", "quadrupole_coupling_size_MHz": 3.4, "highest_NQR_line_MHz": 0.659}, "H1": {"Vzz_1e21_V_per_m2": 4.38, "asymmetry": 0.03, "isotope": "2H", "quadrupole_coupling_size_MHz": 0.303, "highest_NQR_line_MHz": 0.229}, "H2": {"Vzz_1e21_V_per_m2": 4.51, "asymmetry": 0.01, "isotope": "2H", "quadrupole_coupling_size_MHz": 0.312, "highest_NQR_line_MHz": 0.234}, "Si1": {"Vzz_1e21_V_per_m2": 2.98, "asymmetry": 0.82}, "Si2": {"Vzz_1e21_V_per_m2": -1.33, "asymmetry": 0.57}, "Si3": {"Vzz_1e21_V_per_m2": 2.43, "asymmetry": 0.71}, "O1": {"Vzz_1e21_V_per_m2": 3.71, "asymmetry": 0.16, "Vzz_axis": "towards a neighbouring Si", "isotope": "17O", "quadrupole_coupling_size_MHz": 2.29, "highest_NQR_line_MHz": 0.685}, "O2": {"Vzz_1e21_V_per_m2": 4.3, "asymmetry": 0.03, "Vzz_axis": "towards a neighbouring Si", "isotope": "17O", "quadrupole_coupling_size_MHz": 2.66, "highest_NQR_line_MHz": 0.799}, "O3": {"Vzz_1e21_V_per_m2": 4.59, "asymmetry": 0.35, "Vzz_axis": "towards a neighbouring Si", "isotope": "17O", "quadrupole_coupling_size_MHz": 2.84, "highest_NQR_line_MHz": 0.834}, "O4": {"Vzz_1e21_V_per_m2": 4.11, "asymmetry": 0.43, "Vzz_axis": "towards a neighbouring Si", "isotope": "17O", "quadrupole_coupling_size_MHz": 2.55, "highest_NQR_line_MHz": 0.739}, "O5": {"Vzz_1e21_V_per_m2": 3.83, "asymmetry": 0.42, "Vzz_axis": "towards a neighbouring Si", "isotope": "17O", "quadrupole_coupling_size_MHz": 2.37, "highest_NQR_line_MHz": 0.688}, "O6": {"Vzz_1e21_V_per_m2": 3.7, "asymmetry": 0.11, "Vzz_axis": "towards a neighbouring Si", "isotope": "17O", "quadrupole_coupling_size_MHz": 2.29, "highest_NQR_line_MHz": 0.686}, "O7": {"Vzz_1e21_V_per_m2": 8.45, "asymmetry": 0.16, "Vzz_axis": "at 14° to its shortest bond (to Si)", "isotope": "17O", "quadrupole_coupling_size_MHz": 5.23, "highest_NQR_line_MHz": 1.56}, "O8": {"Vzz_1e21_V_per_m2": 13.3, "asymmetry": 0.07, "Vzz_axis": "towards a neighbouring H", "isotope": "17O", "quadrupole_coupling_size_MHz": 8.21, "highest_NQR_line_MHz": 2.46}, "O9": {"Vzz_1e21_V_per_m2": 13.4, "asymmetry": 0.06, "Vzz_axis": "towards a neighbouring H", "isotope": "17O", "quadrupole_coupling_size_MHz": 8.29, "highest_NQR_line_MHz": 2.49}, "O10": {"Vzz_1e21_V_per_m2": 3.85, "asymmetry": 0.2, "Vzz_axis": "towards a neighbouring Si", "isotope": "17O", "quadrupole_coupling_size_MHz": 2.38, "highest_NQR_line_MHz": 0.71}, "O11": {"Vzz_1e21_V_per_m2": 3.54, "asymmetry": 0.33, "Vzz_axis": "towards a neighbouring Si", "isotope": "17O", "quadrupole_coupling_size_MHz": 2.19, "highest_NQR_line_MHz": 0.644}, "O12": {"Vzz_1e21_V_per_m2": 4.47, "asymmetry": 0.25, "Vzz_axis": "towards a neighbouring Si", "isotope": "17O", "quadrupole_coupling_size_MHz": 2.77, "highest_NQR_line_MHz": 0.82}, "O13": {"Vzz_1e21_V_per_m2": 4.19, "asymmetry": 0.32, "Vzz_axis": "towards a neighbouring Si", "isotope": "17O", "quadrupole_coupling_size_MHz": 2.59, "highest_NQR_line_MHz": 0.763}}}, "ground_state": {"method": "r²SCAN", "program": "dft", "energy_above_hull_meV_per_atom": 0, "magnetic_order": "none"}, "notes_on_the_results": {"notes": ["By Löwdin's projections, O7's p orbital along the axis of Vzz holds 1.59 electrons, and the two across it 1.81 each on average; O8's p orbital along the axis of Vzz holds 1.47 electrons, and the two across it 1.82 each on average; O9's p orbital along the axis of Vzz holds 1.47 electrons, and the two across it 1.81 each on average. These counts move charge from anions to cations, so they compare only between sites with like neighbours, and to about 0.03 electron. In our tests such counts followed large changes of a gradient, but not always those of about 10%.", "Where the asymmetry is near 1, Vzz's sign and axis say little."]}, "run_times": {"this_property": ["r²SCAN single point with electric field gradients (48 atoms, 72 k-points): 30 s on 16 vCPUs (AMD EPYC).", "r²SCAN single point (48 atoms, 72 k-points): 51 s on 16 vCPUs (AMD EPYC).", "Together these used 22 vCPU-minutes."]}}